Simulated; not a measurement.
{"formula": "NdRh3Si2", "space_group": "Imma", "property": "optical response and colour of a metal", "method": {"name": "r²SCAN", "program": "our DFT code", "known_error": "In our tests on 21 metals, its reflectance near 633 nm missed the measured one by 4 percentage points in the median, but by 19 to 28 in copper, TiN and AuAl₂, and in an earlier test by 38 in VN."}, "notes": ["The spectrum is that of independent particles, without local fields or spin–orbit coupling. The free electrons' damping isn't calculated, but taken as 0.1 eV. The transitions between bands are smeared by 0.1 eV, and their lifetimes, which would smooth peaks and dips, are left out.", "A reflectance is a flat surface's at normal incidence, and the colour is that of its mirror reflection in daylight. They and ε are means over polarisations. The film is free-standing and has that mean ε, and the sunlight is AM1.5G. The sphere is far smaller than the wavelength, and a value for a range is a mean over photon energy.", "The 4f electrons of Nd are held in the core, so every transition from or to them is missing.", "The lowest plasmon is taken as the first energy at which ε₁ rises through zero with an ε₂ under 2, or under 5 if that zero is sharp. The strongest peak of energy loss can lie far higher. Over 8 eV ε₁ often grazes zero, so the plasmon can be many eV wide, and another zero could have counted. Its energy hasn't been tested against measurement.", "The remaining notes are on the crystal's structure and ground state.", "Nd is calculated as trivalent, with its 4f electrons held in the core, so their moment and levels are left out. Its PAW file is pslibrary's, regenerated with an added f projector that was set by agreement with VASP."], "caution": "The crystal's structure or ground state is in some doubt; see the notes after the results.", "structure": {"cell": {"a": 7.145, "b": 9.707, "c": 5.584}, "sites": [["Nd", "4e", 0, 0.25, 0.712], ["Rh", "4c", 0.25, 0.25, 0.25], ["Rh", "8f", 0.2834, 0, 0], ["Si", "8h", 0, 0.0778, 0.1979]], "relaxed_in": "r²SCAN", "starting_structure": "a calculated one from the Materials Project"}, "values": {"unscreened_plasma_energy_of_free_electrons_eV": 2.82, "least_unscreened_plasma_energy_over_polarisations_eV": 2.17, "polarisation_of_plasmon_and_onset": "along a", "lowest_plasmon_eV": 17.85, "interband_onset_eV": null, "reflectance_percent": {"450 nm": 45, "550 nm": 55, "633 nm": 55, "650 nm": 54}, "permittivity_at_633_nm": {"ε1": 2.4, "ε2": 24}, "interband_ε2": {"0.5 eV": 25, "0.75 eV": 48, "1 eV": 35, "1.25 eV": 26, "1.5 eV": 28, "2 eV": 23, "3 eV": 11, "5 eV": 8.6}, "colour_CIELAB": {"L*": 79, "a*": -2, "b*": 9, "C*": 9}, "sunlight_absorbed_by_an_opaque_piece_percent": 46, "daylight_through_a_10_nm_film_percent": 23, "width_of_hyperbolic_range_eV": 0.0, "absorption_of_a_small_sphere_in_water_um2_per_um3": {"400 to 700 nm": 16, "700 to 1350 nm": 4.5}, "mean_interband_ε2_from_800_to_2500_nm": 33}, "ground_state": {"method": "r²SCAN", "program": "our DFT code", "energy_above_hull_meV_per_atom": 0, "magnetic_order_without_4f_moments": "none"}, "notes_on_the_results": {"notes": ["The free electrons' plasma energy is 2.82 eV (3.8 along a, 2.2 along b and 2.2 along c). The plasmon is given for light polarised along a, where the crystal conducts best. That polarisation's ε₁ first rises through zero at 0.64 eV, but with an ε₂ of 50 that is too damped to count as a plasmon. The lowest zero that is sharp, or has little loss, is the plasmon at 17.85 eV.", "Up to 8 eV, the mean ε₂ of the transitions between bands has local peaks of 47 at 0.8 eV and 8.4 at 7.0 eV. For light polarised along a, the ε₂ of the transitions between bands is already over 1 at 0.3 eV, the lowest energy that is looked at, so no onset is given. A clear window, in which it stays under 1 just above the plasmon, is looked for only where the plasmon lies under 5 eV.", "At 633 nm, by axis, ε is −1.9 + 30i along a, 1.5 + 22i along b and 7.5 + 20i along c. Depending on the polarisation, it reflects 61% along a, 54% along b and 49% along c, a contrast of 12 points.", "The absorption of a small sphere of it in water has no strong, clear peak between 0.5 and 5 eV, but rises to 48 μm² per μm³ by 5 eV. The sphere's plasmon needs ε₁ near −3.5 and a small ε₂.", "From 4.71 eV to 7.24 eV, ε₁ is negative for one polarisation and positive for another, and that is the widest of several such stretches. But to count as hyperbolic it has to be larger in size than ε₂ in both, and no such range is 0.05 eV wide. Within that stretch it comes nearest at 5.12 eV, where ε is −1.6 + 9.1i along a, 2.0 + 7.5i along b and 1.7 + 7.5i along c.", "The remaining notes are on the crystal's structure and ground state.", "Learned potentials relaxed some other structures of this formula and put them higher, and DFT didn't calculate them, so one may still be lower."]}, "run_times": {"this_property": ["Our DFT code, r²SCAN single point with independent-particle optics (12 atoms, 360 k-points, 99 empty bands): 33 min on 4 vCPUs (AMD EPYC)."]}}